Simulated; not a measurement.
{"formula": "LiYF4", "space_group": "I4_1/a", "property": "relaxed structure and ground state", "method": {"name": "PBE0", "program": "dft", "in_general": "The crystal is relaxed with density functional theory in a plane-wave PAW code, using PBE0, a hybrid functional with a quarter of exact exchange, with spin. DFT starts from a learned potential's guess (PET-MAD or PET-OMat) where that lies near the starting structure, and from the starting structure too where the guess goes far. A few collinear magnetic orders are tried wherever a moment survives, and the relaxation keeps the starting symmetry unless such an order lowers it. All this is at 0 K, for perfectly ordered crystals, without zero-point energy, spin–orbit coupling, a Hubbard U or long-range dispersion forces. Here r²SCAN relaxes each crystal first and searches its magnetic orders. PBE0 then relaxes it again on a coarser k-mesh, and its energy is corrected to the usual mesh by the change that r²SCAN shows between the two. In HSE06, where we tested it, that leaves an error of about 2 meV per atom in an insulator, and up to 20 in a metal. Where both functionals give a crystal no moments and a gap of over 0.15 eV, and r²SCAN shows that the coarser mesh displaces its structure, that is corrected in the same way."}, "values": {"volume_Å3_per_atom": 11.98, "density_g_per_cm3": 3.97, "formation_energy_eV_per_atom": -3.948, "band_gap_eV": 11.06, "least_direct_gap_eV": 11.06, "magnetic_order": "none"}, "structure": {"origin_choice": 2, "cell": {"a": 5.173, "c": 10.744}, "sites": [["Li", "4a", 0, 0.25, 0.125], ["Y", "4b", 0, 0.25, 0.625], ["F", "16f", 0.164, 0.0323, 0.7944]], "relaxed_in": "PBE0", "starting_structure": "a measured one from the Crystallography Open Database", "before_relaxation": {"space_group": "I4_1/a", "origin_choice": 2, "cell": {"a": 5.164, "c": 10.741}, "sites": [["Li", "4a", 0, 0.25, 0.125], ["Y", "4b", 0, 0.25, 0.625], ["F", "16f", 0.1645, 0.0317, 0.7937]]}}, "measured": ["Measured at an unlisted temperature: a = 5.164 Å and c = 10.741 Å (Garcia and Ryan, Acta Crystallographica C, 1993; COD 2001129). The relaxed volume is 0.4% larger. In the measured cell, the relaxed fractional coordinates put every atom within 0.01 Å of its measured place."], "notes_on_the_results": {"notes": ["Relaxed LiYF₄: space group I4_1/a, 12 atoms in the primitive cell, 11.98 Å³ per atom, 3.97 g/cm³", "Neighbours: Li has 4 F at 1.90 Å [LiF₄ tetrahedron, angles 102 to 126°]. Y has 8 F (4 at 2.25 and 4 at 2.30 Å) [YF₈ triangular dodecahedron]. F has 1 Li at 1.90 Å and 2 Y at 2.25 and 2.30 Å. The shortest Li–Y distance is 3.66 Å, Li–Li 3.73 Å and Y–Y 3.73 Å.", "Formation energy: −3.948 eV per atom, from bcc Li (space group Im-3m), hcp Y (space group P6_3/mmc, ferromagnetic in the lowest state that our search found in PBE0, unlike the real metal) and F₂ molecules.", "Magnetism: no moments.", "r²SCAN had relaxed the crystal to 11.89 Å³ per atom.", "Band gap (PBE0): 11.06 eV, direct, at Γ. The valence bands are as high at the zone-boundary point k = (0, 0, 1), to within 0.01 eV. On this structure r²SCAN's gap is 8.89 eV, and its least direct gap is 8.92 eV. Here k is in the reciprocal axes of the conventional cell."]}, "run_times": {"this_calculation": ["r²SCAN single point, 4 runs (12 atoms): from 2 s (3×3×3 k-mesh) to 12 s (75 k-points, spin-polarised) on 4 vCPUs (AMD EPYC), summing to 23 s.", "r²SCAN relaxation (12 atoms, 75 k-points, 4 steps): 10 s on 4 vCPUs (AMD EPYC).", "PBE0 relaxation (12 atoms, 3×3×3 k-mesh, 4 steps): 57 s on 16 vCPUs (AMD EPYC).", "r²SCAN single point with band energies, 2 runs (12 atoms, 75 k-points): 3 s (bands at 6 k-points) and 7 s (bands at 81 k-points) on 4 vCPUs (AMD EPYC).", "PBE0 single point with band energies (12 atoms, 32 k-points, bands at 3 k-points): 26 s on 16 vCPUs (AMD EPYC).", "Together these used 25 vCPU-minutes."]}}